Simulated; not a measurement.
{"material": "amorphous SiO₂/largely crystalline HfO₂ with an oxide layer of 75% Dy and 25% La", "family": "dipole layers between amorphous silica and largely crystalline hafnia", "design": {"dopant": "La", "codopant": "Dy", "share": 75}, "added_cations_1e14_per_cm2": {"Dy": 5.44, "La": 1.81}, "method": "Learned potentials made this structure. NEP89 quenched the two films, and PET-MAD relaxed them, and then, with every mass set to 25 u, melted the middle of the stack at 5000 K, held it at 3200 K for 4.5 ps, cooled it to 1400 K in 9 ps and then to 100 K, and relaxed it. r²SCAN in our DFT code at 500 eV (PAW, Γ point, dipole correction) then relaxed it for up to 12 steps, towards 0.12 eV/Å. Atoms tagged 0 stayed where the potentials put them, and those tagged 2 moved as one body. The undoped stacks' and crystalline oxides' values were calculated beforehand in our DFT code, with the same PAW files. A threshold shift is the vacuum step of a blank, which is the same stack with a layer of HfO₂, less this stack's. The learned potential is poor for open 4f shells, so it melted Y in place of Dy, and only the DFT relaxation tells the two apart. There Dy is trivalent, with its 4f electrons held in the core, so their levels are left out of the gap.", "check_against_measurements": "This method missed its check: for six elements, differences between mean shifts were 0.32 V off, where 0.25 was allowed and predicting no change gives 0.44. That supports a large change's direction, and not its size. The other quantities are unchecked. Measured with Dy alone, in other stacks: about −0.25 V from a 1 nm cap, of which an unknown share reached the interface (Van Elshocht et al., Journal of Vacuum Science and Technology B 27, 209, 2009).", "limits": "There is no silicon channel, gate metal or fixed charge, and the layer was put at the interface by hand. The potentials have no explicit long-range electrostatics. PET-MAD's energies favour large dipoles more than r²SCAN's do, so it probably exaggerates differences between layers. The slab's free faces can set its gap. The melt's height is fixed by an assumed volume for each oxide, which the added thickness mostly repeats.", "note": "This is one small glass. Its step scatters from glass to glass by 0.6 to 1.2 V, depending on the layer, so only the mean of many is a prediction. A state's shares are as our DFT code divides it among the atoms, and another division would give other shares.", "caution": "Some of these results are doubtful; see the notes after them.", "zero_of_the_shifts": "The blank only adds HfO₂ to HfO₂, which should shift nothing, yet its vacuum step lies 0.26 ± 0.05 V from that of the stack with no layer, for an unknown cause. So the zero of these shifts is unsure by about that much, and those from the blank were mostly more negative than the measured ones.", "threshold_shift_of_all_cells_V": {"mean": -0.403, "standard_error": 0.076, "cells": 128, "mean_from_the_stack_with_no_layer": -0.138}, "r2SCAN": {"vacuum_step_hafnia_less_silica_eV": -0.557, "slab_gap_eV": 4.154, "highest_filled_state_shares": {"O": 0.95, "Si": 0.0, "Hf": 0.05, "Dy": 0.0, "La": 0.0}, "lowest_empty_state_shares": {"O": 0.57, "Si": 0.1, "Hf": 0.05, "Dy": 0.23, "La": 0.06}, "threshold_shift_V": -0.936, "largest_force_left_eV_per_angstrom": 0.076, "dopants": {"Dy": {"effective_coordination_number": 5.11, "oxygen_bond_angstrom": 2.261, "share_of_its_oxygens_on_Si": 0.69, "share_of_its_oxygens_on_Hf": 0.35}, "La": {"effective_coordination_number": 5.47, "oxygen_bond_angstrom": 2.447, "share_of_its_oxygens_on_Si": 0.5, "share_of_its_oxygens_on_Hf": 0.5}}, "Si_O_Si_bridges": 38, "oxygens_on_one_Si": 20, "O_O_bonds": 0}, "HSE06_on_that_structure": {"vacuum_step_hafnia_less_silica_eV": -0.664, "slab_gap_eV": 5.204}, "structure_from_the_learned_potentials": {"cell_angstrom": [10.5, 10.5, 29.0], "elements": "O Si Si O O Si Si O O Si O O Si O O O O O Si O O O O O O O O O Si O O Si O O O Si Si O O O Si O O O Si O O Si O O Si Si Si O Si O O O O Si O O Si Si Si O Si Si O O O O Hf Hf O Hf Hf O O O Hf Hf O O O O O O O O O O Hf O O O Hf Hf Hf O O O O O O Hf O Hf O O O O O O O O O Hf Hf Hf O O O Hf O O O Hf O O Hf Hf Hf O O Hf O O Hf O O Hf O Hf Dy Dy O O Dy O O O La O O O O La Dy O O Dy O Dy", "tags": "10001011111010010011000010101010111011110000100001011100011010100010011012111211221212221212222112122111222112121122222121111112121121222211112211111111111111111111", "positions_angstrom": [[10.112, 0.155, 9.723], [2.773, 7.508, 5.994], [5.548, 6.995, 6.798], [3.584, 1.217, 7.739], [2.084, 1.946, 10.231], [3.217, 6.475, 8.505], [10.208, 5.162, 10.56], [0.426, 2.329, 12.45], [3.214, 10.117, 9.8], [5.69, 9.805, 13.226], [8.304, 2.541, 9.028], [2.497, 7.604, 7.594], [2.772, 2.133, 15.51], [8.548, 8.969, 5.836], [0.393, 4.509, 6.573], [1.574, 8.957, 15.822], [6.854, 7.806, 7.31], [10.115, 5.268, 8.936], [3.299, 1.234, 9.385], [7.257, 9.989, 13.912], [9.142, 8.653, 8.407], [6.147, 5.694, 6.037], [2.276, 0.732, 5.607], [8.913, 0.657, 7.374], [1.058, 4.334, 10.833], [10.33, 0.14, 5.229], [2.141, 0.813, 14.798], [8.212, 4.478, 7.28], [0.921, 10.371, 15.332], [4.796, 1.503, 5.457], [8.95, 4.199, 11.094], [2.027, 4.667, 6.527], [3.239, 7.272, 9.997], [9.1, 9.627, 11.885], [4.549, 2.233, 9.808], [0.05, 9.358, 8.827], [5.279, 3.682, 9.525], [4.8, 9.577, 14.57], [5.624, 8.52, 12.24], [2.318, 8.65, 11.987], [6.69, 4.342, 6.737], [7.545, 0.778, 5.113], [4.416, 7.71, 5.842], [2.776, 3.269, 6.117], [8.799, 0.092, 10.687], [5.593, 3.934, 7.88], [2.401, 5.958, 5.559], [9.656, 5.201, 7.388], [9.346, 6.672, 6.778], [8.471, 1.606, 11.393], [8.824, 0.057, 5.842], [1.609, 2.937, 11.519], [2.504, 8.752, 10.408], [1.0, 8.493, 9.786], [1.202, 10.078, 5.934], [2.55, 5.073, 8.015], [4.798, 6.534, 8.159], [10.02, 6.449, 11.494], [4.632, 4.945, 10.255], [6.364, 1.635, 5.87], [6.52, 3.381, 10.653], [6.475, 1.238, 7.452], [8.08, 2.971, 10.564], [3.366, 1.736, 6.224], [7.773, 1.135, 8.436], [0.888, 9.844, 7.525], [6.017, 6.032, 14.458], [8.456, 7.984, 7.102], [6.737, 3.186, 5.625], [2.885, 3.452, 12.41], [7.523, 0.082, 9.643], [1.851, 8.677, 5.341], [4.569, 3.341, 19.729], [4.62, 2.008, 23.461], [6.286, 9.585, 20.048], [8.232, 3.214, 19.561], [0.981, 8.72, 19.663], [2.869, 0.86, 23.885], [3.977, 2.891, 14.754], [7.853, 9.755, 17.156], [2.867, 9.925, 22.358], [6.372, 9.924, 22.356], [2.88, 4.666, 20.197], [4.62, 3.261, 21.879], [4.49, 7.01, 18.528], [6.372, 8.551, 23.826], [9.87, 8.55, 23.837], [8.131, 8.513, 21.874], [2.964, 9.518, 20.188], [2.868, 6.112, 23.886], [10.081, 8.56, 18.073], [4.62, 0.536, 22.07], [9.867, 4.67, 22.362], [8.119, 5.789, 22.066], [6.371, 0.859, 23.884], [2.685, 2.127, 19.883], [3.012, 5.62, 18.183], [4.619, 7.258, 23.458], [7.163, 3.019, 15.759], [1.112, 8.512, 21.874], [8.122, 3.263, 21.877], [9.939, 9.942, 20.232], [6.242, 7.392, 15.38], [10.384, 2.218, 18.644], [1.119, 0.54, 22.069], [2.866, 4.672, 22.364], [4.618, 5.786, 22.071], [1.109, 3.407, 19.759], [9.989, 5.245, 16.107], [6.371, 3.3, 23.832], [5.055, 1.493, 19.231], [8.122, 0.539, 22.066], [10.416, 0.662, 16.373], [9.804, 4.316, 20.233], [1.118, 3.261, 21.882], [2.865, 8.552, 23.826], [6.369, 6.111, 23.885], [8.122, 2.006, 23.46], [6.369, 4.673, 22.361], [7.695, 8.775, 15.398], [4.621, 8.511, 21.874], [6.462, 4.059, 20.101], [1.678, 7.138, 18.701], [6.419, 0.346, 18.259], [0.886, 6.272, 13.876], [6.447, 4.84, 15.438], [4.454, 6.03, 13.887], [8.121, 7.258, 23.457], [9.173, 2.906, 15.119], [9.865, 3.298, 23.836], [9.691, 0.091, 18.27], [3.132, 0.656, 18.651], [1.116, 7.259, 23.459], [8.028, 1.22, 19.117], [9.866, 6.107, 23.887], [9.87, 9.92, 22.36], [9.869, 0.855, 23.887], [1.117, 5.787, 22.071], [4.688, 8.504, 19.766], [6.316, 1.549, 16.696], [4.564, 9.697, 18.006], [10.327, 3.423, 16.776], [2.869, 3.301, 23.837], [1.119, 2.006, 23.464], [5.044, 2.602, 12.784], [0.28, 8.222, 12.688], [8.315, 3.55, 17.572], [3.101, 1.638, 16.999], [0.449, 7.154, 16.59], [1.259, 4.409, 18.042], [1.324, 10.338, 18.481], [10.47, 10.061, 14.056], [3.904, 8.324, 16.064], [4.356, 4.184, 18.001], [1.548, 3.254, 15.548], [2.653, 6.207, 16.261], [9.2, 7.653, 14.913], [9.25, 5.342, 13.864], [4.959, 6.638, 11.723], [6.864, 5.99, 13.076], [5.241, 0.617, 12.434], [2.525, 4.904, 14.346], [7.011, 2.548, 13.819], [9.23, 1.32, 13.49]]}, "structure_after_r2SCAN": {"cell_angstrom": [10.5, 10.5, 29.0], "elements": "O Si Si O O Si Si O O Si O O Si O O O O O Si O O O O O O O O O Si O O Si O O O Si Si O O O Si O O O Si O O Si O O Si Si Si O Si O O O O Si O O Si Si Si O Si Si O O O O Hf Hf O Hf Hf O O O Hf Hf O O O O O O O O O O Hf O O O Hf Hf Hf O O O O O O Hf O Hf O O O O O O O O O Hf Hf Hf O O O Hf O O O Hf O O Hf Hf Hf O O Hf O O Hf O O Hf O Hf Dy Dy O O Dy O O O La O O O O La Dy O O Dy O Dy", "tags": "10001011111010010011000010101010111011110000100001011100011010100010011012111211221212221212222112122111222112121122222121111112121121222211112211111111111111111111", "positions_angstrom": [[10.092, 0.162, 9.691], [2.773, 7.508, 5.994], [5.548, 6.995, 6.798], [3.584, 1.217, 7.739], [2.068, 1.853, 10.135], [3.217, 6.475, 8.505], [10.229, 5.053, 10.528], [0.427, 2.227, 12.338], [3.266, 10.058, 9.781], [5.844, 9.746, 13.024], [8.318, 2.524, 9.025], [2.497, 7.604, 7.594], [2.884, 1.927, 15.249], [8.548, 8.969, 5.836], [0.393, 4.509, 6.573], [1.685, 8.763, 15.462], [6.854, 7.806, 7.31], [10.115, 5.268, 8.936], [3.327, 1.166, 9.368], [7.402, 9.961, 13.712], [9.142, 8.653, 8.407], [6.147, 5.694, 6.037], [2.276, 0.732, 5.607], [8.913, 0.657, 7.374], [1.086, 4.235, 10.758], [10.33, 0.14, 5.229], [2.27, 0.636, 14.464], [8.212, 4.478, 7.28], [1.058, 10.209, 15.04], [4.796, 1.503, 5.457], [8.995, 4.076, 11.093], [2.027, 4.667, 6.527], [3.241, 7.238, 9.993], [9.075, 9.382, 11.694], [4.57, 2.171, 9.81], [0.05, 9.358, 8.827], [5.276, 3.626, 9.501], [4.971, 9.468, 14.362], [5.833, 8.459, 12.045], [2.348, 8.606, 11.986], [6.69, 4.342, 6.737], [7.545, 0.778, 5.113], [4.416, 7.71, 5.842], [2.776, 3.269, 6.117], [8.762, -0.033, 10.62], [5.593, 3.934, 7.88], [2.401, 5.958, 5.559], [9.656, 5.201, 7.388], [9.346, 6.672, 6.778], [8.433, 1.475, 11.35], [8.824, 0.057, 5.842], [1.618, 2.82, 11.427], [2.528, 8.72, 10.415], [1.012, 8.5, 9.79], [1.202, 10.078, 5.934], [2.55, 5.073, 8.015], [4.798, 6.534, 8.159], [10.017, 6.327, 11.452], [4.611, 4.876, 10.214], [6.364, 1.635, 5.87], [6.533, 3.343, 10.625], [6.475, 1.238, 7.452], [8.082, 2.878, 10.575], [3.366, 1.736, 6.224], [7.773, 1.135, 8.436], [0.888, 9.844, 7.525], [6.114, 5.882, 14.284], [8.456, 7.984, 7.102], [6.737, 3.186, 5.625], [2.923, 3.293, 12.276], [7.489, 0.032, 9.58], [1.851, 8.677, 5.341], [4.746, 3.037, 19.412], [4.802, 1.64, 23.139], [6.474, 9.26, 19.726], [8.411, 2.905, 19.307], [1.159, 8.411, 19.34], [3.051, 0.492, 23.564], [4.114, 2.714, 14.565], [8.07, 9.521, 16.853], [3.049, 9.557, 22.036], [6.554, 9.556, 22.034], [3.058, 4.356, 19.875], [4.802, 2.893, 21.558], [4.633, 6.698, 18.228], [6.554, 8.183, 23.504], [10.052, 8.182, 23.516], [8.313, 8.145, 21.553], [3.146, 9.186, 19.865], [3.05, 5.744, 23.565], [10.271, 8.307, 17.731], [4.802, 0.168, 21.749], [10.049, 4.302, 22.04], [8.301, 5.421, 21.745], [6.553, 0.491, 23.562], [2.865, 1.818, 19.57], [3.178, 5.316, 17.883], [4.801, 6.89, 23.136], [7.207, 2.861, 15.593], [1.294, 8.145, 21.553], [8.304, 2.895, 21.556], [10.112, 9.614, 19.914], [6.386, 7.258, 15.157], [10.509, 1.945, 18.378], [1.301, 0.172, 21.747], [3.048, 4.304, 22.043], [4.8, 5.418, 21.75], [1.292, 3.094, 19.457], [10.095, 5.014, 15.917], [6.553, 2.932, 23.511], [5.228, 1.193, 18.914], [8.304, 0.171, 21.744], [10.612, 0.528, 16.116], [9.992, 4.013, 19.931], [1.3, 2.893, 21.56], [3.047, 8.184, 23.504], [6.551, 5.743, 23.563], [8.304, 1.638, 23.138], [6.551, 4.305, 22.04], [7.848, 8.619, 15.093], [4.803, 8.143, 21.553], [6.628, 3.753, 19.804], [1.807, 6.815, 18.38], [6.601, 0.048, 17.976], [0.99, 6.09, 13.739], [6.501, 4.704, 15.281], [4.552, 5.947, 13.703], [8.303, 6.89, 23.136], [9.216, 2.752, 14.92], [10.047, 2.93, 23.514], [9.863, -0.188, 17.986], [3.31, 0.348, 18.351], [1.298, 6.892, 23.137], [8.192, 0.925, 18.84], [10.048, 5.739, 23.565], [10.052, 9.552, 22.038], [10.051, 0.487, 23.565], [1.299, 5.419, 21.749], [4.878, 8.185, 19.449], [6.482, 1.27, 16.42], [4.749, 9.392, 17.693], [10.445, 3.168, 16.541], [3.051, 2.933, 23.515], [1.301, 1.638, 23.142], [5.12, 2.506, 12.596], [0.294, 8.071, 12.61], [8.424, 3.314, 17.336], [3.2, 1.357, 16.716], [0.627, 6.897, 16.272], [1.431, 4.099, 17.744], [1.5, 10.052, 18.186], [10.506, 9.939, 13.836], [4.017, 8.11, 15.741], [4.519, 3.869, 17.676], [1.657, 3.043, 15.278], [2.798, 5.972, 15.991], [9.322, 7.48, 14.574], [9.325, 5.123, 13.695], [5.141, 6.574, 11.586], [6.949, 5.831, 12.896], [5.352, 0.528, 12.215], [2.627, 4.726, 14.117], [7.078, 2.484, 13.63], [9.252, 1.189, 13.391]]}, "notes_on_the_results": {"known_limit": "Where our DFT code holds a lanthanide's 4f shell in the core, it uses pslibrary's PAW files with an added f projector. That projector was set by agreement with VASP, so a repeat in VASP isn't wholly independent. "}, "run_times": ["melt and quench of 2 cells with the learned potential PET-MAD, 64 runs (164 atoms): 2,496 to 7,906 s each on 4 vCPUs (AMD EPYC, Intel Xeon).", "r²SCAN relaxation in our DFT code, 128 runs (164 atoms): 144 to 1,318 s each on 16 vCPUs (AMD EPYC, Intel Xeon).", "HSE06 single point in our DFT code, 4 runs (164 atoms): 440 to 667 s each on 16 vCPUs (AMD EPYC)."]}